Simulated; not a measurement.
{"formula": "CaIr4Si3", "space_group": "P4/mmm", "property": "Bader charges", "method": {"name": "r²SCAN, with Bader's analysis of the density", "program": "our DFT code", "known_error": "In our tests on over 100 crystals, our DFT code's and VASP's mean charges of an element differed by 0.01 e in the median, and by about 0.3 e at most, in perchlorates, where our DFT code's match a calculation with all the electrons."}, "notes": ["Sites are numbered by element in the order of the structure's list, and are given only where an element's atoms differ by 0.05 e or more.", "A Bader charge is not an oxidation state: in a salt it's usually smaller, and in an alloy it also counts how the atoms share the space.", "Our own script averages the atoms' charges, and gives any maximum of the density on a bond between two like atoms of a non-metal or metalloid to those atoms.", "Electrons between the atoms, as in an electride, count as an atom's unless the density has a maximum there.", "The values leave out spin–orbit coupling."], "structure": {"cell": {"a": 4.038, "c": 7.793}, "sites": [["Ca", "1a", 0, 0, 0], ["Ir", "4i", 0, 0.5, 0.316], ["Si", "1b", 0, 0, 0.5], ["Si", "2h", 0.5, 0.5, 0.1621]], "relaxed_in": "r²SCAN", "starting_structure": "a calculated one from the Alexandria database"}, "values": {"mean_charges_e": {"Ca": 1.41, "Ir": -1.3, "Si": 1.26}, "charges_of_unlike_sites_e": {"Si1": 1.48, "Si2": 1.15}, "mean_basin_volumes_Å3": {"Ca": 12.2, "Ir": 21.1, "Si": 10.2}}, "ground_state": {"method": "r²SCAN", "program": "our DFT code", "energy_above_hull_meV_per_atom": 37, "magnetic_order": "none"}, "run_times": {"this_property": ["Our DFT code, r²SCAN single point with Bader charges (8 atoms, 720 k-points): 32 s on 4 vCPUs (AMD EPYC)."]}}